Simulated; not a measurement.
{"formula": "Ba2TaO4", "space_group": "I4/mmm", "property": "Bader charges", "method": {"name": "r²SCAN, with Bader's analysis of the density", "program": "our DFT code", "known_error": "In our tests on over 100 crystals, our DFT code's and VASP's mean charges of an element differed by 0.01 e in the median, and by about 0.3 e at most, in perchlorates, where our DFT code's match a calculation with all the electrons."}, "notes": ["A Bader charge is not an oxidation state: in a salt it's usually smaller, and in an alloy it also counts how the atoms share the space.", "Our own script averages the atoms' charges, and gives any maximum of the density on a bond between two like atoms of a non-metal or metalloid to those atoms.", "Electrons between the atoms, as in an electride, count as an atom's unless the density has a maximum there.", "The values leave out spin–orbit coupling."], "values": {"mean_charges_e": {"Ba": 1.46, "Ta": 2.67, "O": -1.4}, "mean_basin_volumes_Å3": {"Ba": 23.9, "Ta": 9.8, "O": 13.6}}, "structure": {"cell": {"a": 4.086, "c": 13.428}, "sites": [["Ba", "4e", 0, 0, 0.3507], ["Ta", "2a", 0, 0, 0], ["O", "4c", 0, 0.5, 0], ["O", "4e", 0, 0, 0.1507]], "relaxed_in": "r²SCAN", "starting_structure": "a calculated one from the Alexandria database"}, "ground_state": {"method": "r²SCAN", "program": "our DFT code", "energy_above_hull_meV_per_atom": 37, "magnetic_order": "none"}, "run_times": {"this_property": ["Our DFT code, r²SCAN single point with Bader charges (7 atoms, 800 k-points): 13 s on 4 vCPUs (AMD EPYC)."]}}